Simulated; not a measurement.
{"formula": "ThPa2O7", "space_group": "R-3m", "property": "effective masses", "method": {"name": "r²SCAN without spin–orbit coupling or phonons, as the bare bands' conductivity masses, averaged over each edge's carriers at 300 K", "program": "The DFT code and BoltzTraP2 26.3.1"}, "notes": ["A carrier's mass is the harmonic mean over directions.", "The distance to the next band is the least at one k-point, among the states within 0.1 eV of the edge.", "In reality an actinide's 5f bands are much changed by spin–orbit coupling and by correlation, which are left out, so the figures for any edge that is made of them are only a rough guide.", "Coordinates of k are in the reciprocal axes of the conventional cell.", "The remaining notes are on the crystal's structure and ground state.", "Few compounds of Pa have been made, so a missing competing phase is likelier than usual.", "Where empty 5f levels set the gap, that in r²SCAN can be far narrower than a hybrid functional's, and we haven't tested it against measurement.", "With spin–orbit coupling a gap in r²SCAN is usually too narrow, so it needn't be nearer the real one than the gap without."], "caution": "Some of these results are doubtful; see the notes after them.", "structure": {"cell": {"a": 3.891, "c": 31.831}, "sites": [["Th", "3a", 0, 0, 0], ["Pa", "6c", 0, 0, 0.4345], ["O", "3b", 0, 0, 0.5], ["O", "6c", 0, 0, 0.0754], ["O", "6c", 0, 0, 0.2207], ["O", "6c", 0, 0, 0.3599]], "relaxed_in": "r²SCAN", "starting_structure": "a calculated one from the Alexandria database"}, "values": {"electron_mass_mₑ": 7.4, "electron_masses_by_direction_mₑ": {"in the ab plane": 5.3, "along c": 40}, "electron_density_of_states_mass_mₑ": 13, "effective_density_of_conduction_states_at_300_K_per_cm3": 1.1e+21, "conduction_bottom_at": "zone-boundary point k = (0, 0.5, 1)", "distance_to_the_next_conduction_band_eV": 0.01, "hole_mass_mₑ": 3.9, "hole_masses_by_direction_mₑ": {"in the ab plane": 3.0, "along c": 8.4}, "hole_density_of_states_mass_mₑ": 13, "effective_density_of_valence_states_at_300_K_per_cm3": 1.1e+21, "valence_top_at": "near k = (0.31, 0, 1)", "distance_to_the_next_valence_band_eV": 0.32}, "ground_state": {"method": "r²SCAN", "program": "dft", "energy_above_hull_meV_per_atom": 8, "magnetic_order": "none"}, "notes_on_the_results": {"on_the_method": {"known_error": "We have no test on bands as narrow as its electrons' and holes', whose masses depend strongly on the functional, and whose real carriers often hop as small polarons."}}, "run_times": {"this_property": ["r²SCAN single point with band energies, 3 runs (10 atoms, 100 k-points): from 8 s (bands at 1 k-point) to 16 s (bands at 132 k-points) on 4 vCPUs (AMD EPYC), summing to 33 s.", "r²SCAN single point with band energies, 3 runs (10 atoms, 100 k-points): from 7 s (bands at 280 k-points) to 15 s (bands at 320 k-points) on 16 vCPUs, summing to 32 s.", "BoltzTraP2, band interpolation and Boltzmann transport (10 atoms, 9 bands, 421 irreducible k-points): 9 s on 4 vCPUs (AMD EPYC).", "Together these used 11 vCPU-minutes."]}}